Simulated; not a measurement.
{"material": "Cu(001) on Ca-ended CaZrO₃(010) (orthorhombic perovskite structure)", "family": "metal films on oxides and halides", "design": {"metal": "Cu(001)", "substrate": "CaZrO3(010):Ca"}, "interface": "Cu(001) on Ca-ended CaZrO₃(010) (orthorhombic perovskite structure)", "metal_structure": "fcc", "model": "A clean film on a clean face, at 0 K. It is strained to a common cell with at least six of its atoms to a layer, and never to a smaller one or a multiple of that, even where the two lattices match, so it usually meets the face at many different sites. The work of adhesion is the work to part them, or twice the metal's surface energy if that is less. The contact angle follows from it by the Young–Dupré equation.", "method": "r²SCAN+rVV10 with PAW at 450 eV, in the DFT code. The learned potential PET-MAD searched for the face's reconstruction and the film's placing, and DFT relaxed the lowest that it found, with the ceramic's lower half held and the film's outer layers rigid. There is no dipole correction. Each material's crystal and surface energy, and an insulator's band edges, were calculated once beforehand, and aren't among this design's timed runs.", "check_against_measurements": {"summary": "The work of adhesion was compared with published wetting, mostly read at second hand (Harding 1970, Ogino 1973, Li 1992, Gladkikh 2015, and others). Nearly all is of liquid drops, whose works were divided by 0.78, the median ratio of the liquids' measured tensions to the calculated surface energies. On 46 pairs, changes were 0.73 J/m² off, against 0.84 for predicting none, but changes of substrate alone were no better than predicting none, and Fe, Co and Ni on silica came out about 1 J/m² too low. So the least change is supported only for a change of metal. A single contact angle, fitted to all pairs, does better, at 0.60. Pairs that reacted in the laboratory were left out, though some are allowed here, such as Ti on MgO. The angle was not scored, and the height and the barrier are unchecked. Three pairs that were found later, on Y₂O₃ and BaTiO₃, were missed by 0.4 to 0.6 J/m², and leave those figures nearly as they are. Only 16 of the listed crystals were compared, so the rest are unchecked, as are films of Sb, Bi and compounds.", "properties": {"work of adhesion": {"bar": "missed, with an error in a change of 0.73 J/m² where at most 0.45 was allowed, and 73% of signs right where 80% were needed", "least_change_taken_as_resolved": "0.8 J/m²"}}, "failed": {"a work of adhesion's change between two substrates": "an error in a change of 0.68 J/m², against a bar of 0.45 and 0.60 for predicting no change"}}, "warnings": ["This face's ending names its highest atoms, or an ionic crystal's highest cation, which needn't make up its whole outer plane."], "work_of_adhesion_J_per_m2": 1.09, "work_to_part_J_per_m2": 1.09, "work_to_part_before_sides_relax_J_per_m2": 1.5, "work_to_part_by_PET_MAD_J_per_m2": 0.81, "given_back_as_sides_relax_J_per_m2": {"film": 0.32, "ceramic": 0.09}, "contact_angle_degrees": 118, "metal_surface_energy_J_per_m2": 2.02, "ceramic_surface_energy_mean_of_both_faces_J_per_m2": 1.48, "first_layer_above_highest_ceramic_atom_angstrom": 2.26, "first_layer_to_nearest_ceramic_atom": {"Cu–Ca": {"least_angstrom": 2.73, "mean_angstrom": 3.0, "film_atoms": 21, "film_atoms_near_the_least": 17, "near_means_within_angstrom": 0.35}, "Cu–O": {"least_angstrom": 1.98, "mean_angstrom": 2.81, "film_atoms": 21, "film_atoms_near_the_least": 8, "near_means_within_angstrom": 0.35}, "Cu–Zr": {"least_angstrom": 3.86, "mean_angstrom": 4.54, "film_atoms": 21, "film_atoms_near_the_least": 8, "near_means_within_angstrom": 0.35}}, "in_the_top_angstrom_of_a_cell_of_the_bare_face": "2 O and 2 Ca", "area_angstrom2": 128.1, "film_principal_strains": [0.0297, -0.0656], "angle_as_laid_between_film_shortest_in_plane_bond_and_face_shortest_repeat_degrees": 27.3, "k_mesh": [5, 1, 1], "electron_barrier_with_HSE06_edges_eV": 1.98, "ceramic_HSE06_gap_on_its_mesh_eV": 5.66, "barrier_range_over_the_middle_atoms_eV": 0.22, "barrier_definition": "The bulk's HSE06 conduction edge, lined up on the electrostatic potential at the slab's middle atoms, less the slab's r²SCAN+rVV10 Fermi level. The range is the span of those atoms' line-ups. That span is between single sites of a thin, relaxed slab, and isn't the mean's error. In 173 test designs the innermost atoms alone moved the mean by at most about 0.25 eV.", "bulk_HSE06_and_r2SCAN_edges_seconds_on_16_CPUs": 69, "crystals": ["CaZrO₃ is indexed in Pnma, with a = 5.755 Å, b = 7.991 Å, c = 5.565 Å, as DFT relaxed it. It started from the Crystallography Open Database's entry 1532747, which PET-MAD relaxed first."], "structure_relaxed_by_PET_MAD": {"cell_angstrom": [[5.565, 0.0, 0.0], [0.0, 23.021, 0.0], [0.0, 0.0, 33.235]], "elements": ["Ca", "Ca", "Ca", "Ca", "Ca", "Ca", "Ca", "Ca", "O", "O", "O", "O", "O", "O", "O", "O", "O", "O", "O", "O", "O", "O", "O", "O", "Zr", "Zr", "Zr", "Zr", "Zr", "Zr", "Zr", "Zr", "O", "O", "O", "O", "O", "O", "O", "O", "Ca", "Ca", "Ca", "Ca", "Ca", "Ca", "Ca", "Ca", "O", "O", "O", "O", "O", "O", "O", "O", "O", "O", "O", "O", "O", "O", "O", "O", "Zr", "Zr", "Zr", "Zr", "Zr", "Zr", "Zr", "Zr", "O", "O", "O", "O", "O", "O", "O", "O", "Ca", "Ca", "Ca", "Ca", "Ca", "Ca", "Ca", "Ca", "O", "O", "O", "O", "O", "O", "O", "O", "O", "O", "O", "O", "O", "O", "O", "O", "Zr", "Zr", "Zr", "Zr", "Zr", "Zr", "Zr", "Zr", "O", "O", "O", "O", "O", "O", "O", "O", "Ca", "Ca", "Ca", "Ca", "Ca", "Ca", "Ca", "Ca", "O", "O", "O", "O", "O", "O", "O", "O", "O", "O", "O", "O", "O", "O", "O", "O", "Zr", "Zr", "Zr", "Zr", "Zr", "Zr", "Zr", "Zr", "O", "O", "O", "O", "O", "O", "O", "O", "Cu", "Cu", "Cu", "Cu", "Cu", "Cu", "Cu", "Cu", "Cu", "Cu", "Cu", "Cu", "Cu", "Cu", "Cu", "Cu", "Cu", "Cu", "Cu", "Cu", "Cu", "Cu", "Cu", "Cu", "Cu", "Cu", "Cu", "Cu", "Cu", "Cu", "Cu", "Cu", "Cu", "Cu", "Cu", "Cu", "Cu", "Cu", "Cu", "Cu", "Cu", "Cu", "Cu", "Cu", "Cu", "Cu", "Cu", "Cu", "Cu", "Cu", "Cu", "Cu", "Cu", "Cu", "Cu", "Cu", "Cu", "Cu", "Cu", "Cu", "Cu", "Cu", "Cu", "Cu", "Cu", "Cu", "Cu", "Cu", "Cu", "Cu", "Cu", "Cu", "Cu", "Cu", "Cu", "Cu", "Cu", "Cu", "Cu", "Cu", "Cu", "Cu", "Cu", "Cu"], "positions_angstrom": [[2.891, 22.632, 19.733], [2.829, 5.455, 19.736], [2.755, 11.178, 19.728], [2.708, 16.901, 19.647], [5.547, 19.77, 19.709], [5.649, 2.553, 19.748], [5.572, 8.328, 19.713], [5.491, 14.079, 19.718], [3.331, 20.264, 19.87], [3.487, 3.189, 19.908], [3.38, 8.895, 19.892], [3.28, 14.621, 19.858], [4.896, 17.488, 19.845], [5.088, 0.301, 19.88], [5.019, 6.09, 19.884], [4.92, 11.831, 19.891], [1.623, 18.428, 18.304], [1.77, 1.152, 18.358], [1.713, 6.928, 18.338], [1.65, 12.671, 18.341], [1.121, 21.303, 18.356], [1.171, 4.067, 18.383], [1.11, 9.821, 18.356], [1.052, 15.54, 18.307], [2.776, 20.109, 17.892], [2.864, 2.878, 17.958], [2.811, 8.632, 17.926], [2.751, 14.357, 17.89], [0.055, 23.021, 17.912], [0.023, 5.756, 17.93], [-0.038, 11.51, 17.936], [-0.068, 17.239, 17.891], [3.873, 21.916, 17.527], [3.881, 4.666, 17.471], [3.825, 10.42, 17.466], [3.78, 16.159, 17.438], [4.485, 19.03, 17.417], [4.574, 1.79, 17.471], [4.531, 7.545, 17.465], [4.481, 13.29, 17.449], [2.797, 17.549, 15.831], [2.87, 0.302, 15.894], [2.854, 6.053, 15.881], [2.815, 11.787, 15.857], [5.505, 20.435, 15.851], [5.552, 3.175, 15.856], [5.527, 8.928, 15.86], [5.496, 14.668, 15.855], [2.185, 19.899, 15.869], [2.245, 2.639, 15.909], [2.212, 8.393, 15.887], [2.172, 14.12, 15.863], [0.614, 22.775, 15.885], [0.602, 5.515, 15.889], [0.56, 11.27, 15.889], [0.556, 17.001, 15.868], [4.473, 18.992, 14.321], [4.488, 1.723, 14.34], [4.478, 7.478, 14.339], [4.465, 13.234, 14.326], [3.893, 21.86, 14.36], [3.882, 4.604, 14.339], [3.865, 10.359, 14.327], [3.858, 16.111, 14.32], [0.01, -0.001, 13.878], [0.004, 5.754, 13.884], [-0.01, 11.505, 13.881], [-0.014, 17.255, 13.872], [2.788, 20.14, 13.873], [2.798, 2.875, 13.891], [2.787, 8.626, 13.88], [2.776, 14.376, 13.869], [1.096, 21.284, 13.425], [1.09, 4.004, 13.456], [1.083, 9.762, 13.449], [1.083, 15.522, 13.427], [1.695, 18.397, 13.446], [1.705, 1.136, 13.444], [1.698, 6.889, 13.433], [1.688, 12.64, 13.428], [2.706, 22.721, 11.866], [2.706, 5.455, 11.866], [2.706, 11.21, 11.866], [2.706, 16.966, 11.866], [0.076, 19.843, 11.866], [0.076, 2.578, 11.866], [0.076, 8.333, 11.866], [0.076, 14.088, 11.866], [3.387, 20.386, 11.866], [3.387, 3.12, 11.866], [3.387, 8.875, 11.866], [3.387, 14.631, 11.866], [4.96, 17.508, 11.866], [4.96, 0.242, 11.866], [4.96, 5.998, 11.866], [4.96, 11.753, 11.866], [1.654, 18.447, 10.366], [1.654, 1.182, 10.366], [1.654, 6.937, 10.366], [1.654, 12.692, 10.366], [1.128, 21.325, 10.365], [1.128, 4.059, 10.365], [1.128, 9.814, 10.365], [1.128, 15.57, 10.365], [2.785, 20.129, 9.888], [2.785, 2.863, 9.888], [2.785, 8.618, 9.888], [2.785, 14.374, 9.888], [5.562, 23.006, 9.888], [5.562, 5.741, 9.888], [5.562, 11.496, 9.888], [5.562, 17.251, 9.888], [3.899, 21.85, 9.385], [3.899, 4.584, 9.385], [3.899, 10.339, 9.385], [3.899, 16.094, 9.385], [4.448, 18.972, 9.384], [4.448, 1.706, 9.384], [4.448, 7.461, 9.384], [4.448, 13.217, 9.384], [2.939, 17.519, 7.749], [2.939, 0.254, 7.749], [2.939, 6.009, 7.749], [2.939, 11.764, 7.749], [5.408, 20.397, 7.749], [5.408, 3.131, 7.749], [5.408, 8.887, 7.749], [5.408, 14.642, 7.749], [2.148, 19.922, 7.872], [2.148, 2.656, 7.872], [2.148, 8.412, 7.872], [2.148, 14.167, 7.872], [0.634, 22.8, 7.872], [0.634, 5.534, 7.872], [0.634, 11.289, 7.872], [0.634, 17.045, 7.872], [4.364, 18.84, 6.319], [4.364, 1.574, 6.319], [4.364, 7.33, 6.319], [4.364, 13.085, 6.319], [3.983, 21.718, 6.319], [3.983, 4.452, 6.319], [3.983, 10.207, 6.319], [3.983, 15.962, 6.319], [0.129, 0.012, 5.963], [0.129, 5.768, 5.963], [0.129, 11.523, 5.963], [0.129, 17.278, 5.963], [2.654, 20.155, 5.963], [2.654, 2.89, 5.963], [2.654, 8.645, 5.963], [2.654, 14.4, 5.963], [1.073, 21.265, 5.5], [1.073, 3.999, 5.5], [1.073, 9.754, 5.5], [1.073, 15.51, 5.5], [1.71, 18.387, 5.5], [1.71, 1.121, 5.5], [1.71, 6.876, 5.5], [1.71, 12.632, 5.5], [5.86, 9.828, 22.349], [3.575, 8.807, 21.954], [7.049, 7.628, 22.348], [6.784, 13.116, 22.359], [4.631, 11.999, 21.997], [7.966, 10.975, 22.487], [5.551, 15.245, 22.378], [8.754, 14.516, 21.88], [6.315, 18.885, 22.379], [4.498, 17.361, 21.889], [7.542, 16.673, 22.394], [7.136, 21.376, 22.239], [4.778, 20.944, 22.389], [8.568, 19.418, 21.719], [5.694, 23.288, 21.785], [3.34, 23.024, 22.482], [6.282, 27.234, 22.337], [3.855, 26.415, 21.974], [7.44, 25.033, 22.294], [5.009, 29.294, 21.93], [8.308, 28.554, 22.499], [7.541, 9.268, 24.127], [5.355, 8.174, 24.027], [3.277, 7.164, 24.088], [8.431, 12.649, 24.089], [6.212, 11.524, 24.13], [4.124, 10.373, 24.052], [7.147, 14.798, 24.105], [4.946, 13.667, 24.044], [7.854, 18.216, 24.128], [5.766, 17.008, 24.099], [3.674, 15.917, 23.986], [8.64, 21.216, 24.132], [6.412, 20.343, 24.246], [4.412, 19.062, 23.955], [7.215, 23.45, 24.085], [5.077, 22.578, 24.127], [7.977, 26.801, 24.109], [5.866, 25.626, 24.059], [3.721, 24.752, 24.071], [6.621, 29.045, 24.129], [4.56, 27.865, 24.021], [5.807, 9.858, 25.955], [3.688, 8.762, 25.955], [7.132, 7.665, 25.955], [6.602, 13.147, 25.955], [4.482, 12.05, 25.955], [7.927, 10.954, 25.955], [5.277, 15.339, 25.955], [8.722, 14.243, 25.955], [6.072, 18.628, 25.955], [3.952, 17.532, 25.955], [7.397, 16.435, 25.955], [6.867, 21.917, 25.955], [4.747, 20.82, 25.955], [8.192, 19.724, 25.955], [5.542, 24.109, 25.955], [3.422, 23.013, 25.955], [6.337, 27.398, 25.955], [4.217, 26.302, 25.955], [7.662, 25.205, 25.955], [5.012, 29.59, 25.955], [8.457, 28.494, 25.955], [7.53, 9.31, 27.735], [5.41, 8.214, 27.735], [3.29, 7.117, 27.735], [8.325, 12.598, 27.735], [6.205, 11.502, 27.735], [4.085, 10.406, 27.735], [7.0, 14.791, 27.735], [4.88, 13.695, 27.735], [7.795, 18.08, 27.735], [5.675, 16.983, 27.735], [3.555, 15.887, 27.735], [8.59, 21.368, 27.735], [6.47, 20.272, 27.735], [4.35, 19.176, 27.735], [7.265, 23.561, 27.735], [5.145, 22.465, 27.735], [8.06, 26.85, 27.735], [5.94, 25.753, 27.735], [3.82, 24.657, 27.735], [6.735, 29.042, 27.735], [4.615, 27.946, 27.735]]}, "structure_relaxed_by_DFT": {"cell_angstrom": [[5.565, 0.0, 0.0], [0.0, 23.021, 0.0], [0.0, 0.0, 33.235]], "elements": ["Ca", "Ca", "Ca", "Ca", "Ca", "Ca", "Ca", "Ca", "O", "O", "O", "O", "O", "O", "O", "O", "O", "O", "O", "O", "O", "O", "O", "O", "Zr", "Zr", "Zr", "Zr", "Zr", "Zr", "Zr", "Zr", "O", "O", "O", "O", "O", "O", "O", "O", "Ca", "Ca", "Ca", "Ca", "Ca", "Ca", "Ca", "Ca", "O", "O", "O", "O", "O", "O", "O", "O", "O", "O", "O", "O", "O", "O", "O", "O", "Zr", "Zr", "Zr", "Zr", "Zr", "Zr", "Zr", "Zr", "O", "O", "O", "O", "O", "O", "O", "O", "Ca", "Ca", "Ca", "Ca", "Ca", "Ca", "Ca", "Ca", "O", "O", "O", "O", "O", "O", "O", "O", "O", "O", "O", "O", "O", "O", "O", "O", "Zr", "Zr", "Zr", "Zr", "Zr", "Zr", "Zr", "Zr", "O", "O", "O", "O", "O", "O", "O", "O", "Ca", "Ca", "Ca", "Ca", "Ca", "Ca", "Ca", "Ca", "O", "O", "O", "O", "O", "O", "O", "O", "O", "O", "O", "O", "O", "O", "O", "O", "Zr", "Zr", "Zr", "Zr", "Zr", "Zr", "Zr", "Zr", "O", "O", "O", "O", "O", "O", "O", "O", "Cu", "Cu", "Cu", "Cu", "Cu", "Cu", "Cu", "Cu", "Cu", "Cu", "Cu", "Cu", "Cu", "Cu", "Cu", "Cu", "Cu", "Cu", "Cu", "Cu", "Cu", "Cu", "Cu", "Cu", "Cu", "Cu", "Cu", "Cu", "Cu", "Cu", "Cu", "Cu", "Cu", "Cu", "Cu", "Cu", "Cu", "Cu", "Cu", "Cu", "Cu", "Cu", "Cu", "Cu", "Cu", "Cu", "Cu", "Cu", "Cu", "Cu", "Cu", "Cu", "Cu", "Cu", "Cu", "Cu", "Cu", "Cu", "Cu", "Cu", "Cu", "Cu", "Cu", "Cu", "Cu", "Cu", "Cu", "Cu", "Cu", "Cu", "Cu", "Cu", "Cu", "Cu", "Cu", "Cu", "Cu", "Cu", "Cu", "Cu", "Cu", "Cu", "Cu", "Cu"], "positions_angstrom": [[2.891, 22.633, 19.701], [2.84, 5.454, 19.702], [2.761, 11.171, 19.696], [2.7, 16.885, 19.625], [5.542, 19.766, 19.681], [5.65, 2.553, 19.723], [5.582, 8.327, 19.691], [5.497, 14.066, 19.689], [3.335, 20.272, 19.872], [3.5, 3.193, 19.894], [3.398, 8.896, 19.877], [3.293, 14.613, 19.848], [4.871, 17.493, 19.834], [5.079, 0.314, 19.87], [5.014, 6.102, 19.871], [4.911, 11.829, 19.874], [1.623, 18.425, 18.309], [1.774, 1.152, 18.351], [1.72, 6.928, 18.332], [1.652, 12.669, 18.337], [1.116, 21.302, 18.353], [1.167, 4.066, 18.377], [1.11, 9.819, 18.346], [1.05, 15.541, 18.306], [2.773, 20.105, 17.888], [2.865, 2.879, 17.944], [2.817, 8.63, 17.912], [2.754, 14.353, 17.879], [0.056, 23.022, 17.901], [0.028, 5.758, 17.918], [-0.036, 11.507, 17.921], [-0.073, 17.237, 17.886], [3.871, 21.921, 17.524], [3.876, 4.68, 17.466], [3.819, 10.431, 17.457], [3.772, 16.167, 17.433], [4.49, 19.042, 17.417], [4.58, 1.799, 17.463], [4.542, 7.557, 17.454], [4.491, 13.302, 17.442], [2.798, 17.556, 15.82], [2.876, 0.31, 15.885], [2.86, 6.059, 15.866], [2.819, 11.793, 15.841], [5.5, 20.443, 15.844], [5.55, 3.184, 15.845], [5.527, 8.935, 15.844], [5.494, 14.677, 15.841], [2.186, 19.906, 15.87], [2.246, 2.649, 15.906], [2.215, 8.4, 15.883], [2.172, 14.126, 15.86], [0.616, 22.785, 15.882], [0.603, 5.524, 15.886], [0.56, 11.278, 15.885], [0.552, 17.011, 15.868], [4.473, 18.998, 14.32], [4.489, 1.727, 14.339], [4.479, 7.483, 14.335], [4.465, 13.238, 14.324], [3.892, 21.865, 14.361], [3.884, 4.608, 14.337], [3.866, 10.363, 14.323], [3.857, 16.116, 14.319], [0.01, 0.002, 13.874], [0.005, 5.757, 13.878], [-0.009, 11.509, 13.875], [-0.014, 17.26, 13.869], [2.788, 20.145, 13.871], [2.799, 2.879, 13.887], [2.788, 8.629, 13.875], [2.776, 14.38, 13.865], [1.093, 21.283, 13.423], [1.089, 4.003, 13.454], [1.08, 9.76, 13.449], [1.078, 15.52, 13.428], [1.698, 18.396, 13.448], [1.707, 1.136, 13.442], [1.701, 6.888, 13.431], [1.691, 12.638, 13.426], [2.706, 22.721, 11.866], [2.706, 5.455, 11.866], [2.706, 11.21, 11.866], [2.706, 16.966, 11.866], [0.076, 19.843, 11.866], [0.076, 2.578, 11.866], [0.076, 8.333, 11.866], [0.076, 14.088, 11.866], [3.387, 20.386, 11.866], [3.387, 3.12, 11.866], [3.387, 8.875, 11.866], [3.387, 14.631, 11.866], [4.96, 17.508, 11.866], [4.96, 0.242, 11.866], [4.96, 5.998, 11.866], [4.96, 11.753, 11.866], [1.654, 18.447, 10.366], [1.654, 1.182, 10.366], [1.654, 6.937, 10.366], [1.654, 12.692, 10.366], [1.128, 21.325, 10.365], [1.128, 4.059, 10.365], [1.128, 9.814, 10.365], [1.128, 15.57, 10.365], [2.785, 20.129, 9.888], [2.785, 2.863, 9.888], [2.785, 8.618, 9.888], [2.785, 14.374, 9.888], [5.562, 23.006, 9.888], [5.562, 5.741, 9.888], [5.562, 11.496, 9.888], [5.562, 17.251, 9.888], [3.899, 21.85, 9.385], [3.899, 4.584, 9.385], [3.899, 10.339, 9.385], [3.899, 16.094, 9.385], [4.448, 18.972, 9.384], [4.448, 1.706, 9.384], [4.448, 7.461, 9.384], [4.448, 13.217, 9.384], [2.939, 17.519, 7.749], [2.939, 0.254, 7.749], [2.939, 6.009, 7.749], [2.939, 11.764, 7.749], [5.408, 20.397, 7.749], [5.408, 3.131, 7.749], [5.408, 8.887, 7.749], [5.408, 14.642, 7.749], [2.148, 19.922, 7.872], [2.148, 2.656, 7.872], [2.148, 8.412, 7.872], [2.148, 14.167, 7.872], [0.634, 22.8, 7.872], [0.634, 5.534, 7.872], [0.634, 11.289, 7.872], [0.634, 17.045, 7.872], [4.364, 18.84, 6.319], [4.364, 1.574, 6.319], [4.364, 7.33, 6.319], [4.364, 13.085, 6.319], [3.983, 21.718, 6.319], [3.983, 4.452, 6.319], [3.983, 10.207, 6.319], [3.983, 15.962, 6.319], [0.129, 0.012, 5.963], [0.129, 5.768, 5.963], [0.129, 11.523, 5.963], [0.129, 17.278, 5.963], [2.654, 20.155, 5.963], [2.654, 2.89, 5.963], [2.654, 8.645, 5.963], [2.654, 14.4, 5.963], [1.073, 21.265, 5.5], [1.073, 3.999, 5.5], [1.073, 9.754, 5.5], [1.073, 15.51, 5.5], [1.71, 18.387, 5.5], [1.71, 1.121, 5.5], [1.71, 6.876, 5.5], [1.71, 12.632, 5.5], [5.846, 9.833, 22.302], [3.578, 8.814, 21.93], [7.046, 7.648, 22.295], [6.762, 13.119, 22.308], [4.623, 11.985, 21.966], [7.939, 10.971, 22.42], [5.538, 15.256, 22.326], [8.744, 14.508, 21.857], [6.308, 18.875, 22.327], [4.472, 17.368, 21.864], [7.522, 16.666, 22.335], [7.132, 21.41, 22.2], [4.791, 20.946, 22.341], [8.564, 19.442, 21.716], [5.707, 23.296, 21.746], [3.347, 23.032, 22.426], [6.279, 27.246, 22.285], [3.862, 26.443, 21.942], [7.45, 25.054, 22.245], [5.013, 29.308, 21.906], [8.289, 28.563, 22.433], [7.532, 9.271, 24.07], [5.347, 8.181, 23.966], [3.273, 7.156, 24.023], [8.416, 12.634, 24.024], [6.201, 11.525, 24.073], [4.106, 10.381, 23.99], [7.132, 14.794, 24.045], [4.928, 13.674, 23.983], [7.86, 18.194, 24.063], [5.753, 17.015, 24.041], [3.663, 15.916, 23.933], [8.645, 21.232, 24.073], [6.43, 20.326, 24.181], [4.408, 19.082, 23.914], [7.218, 23.473, 24.027], [5.089, 22.563, 24.072], [7.986, 26.798, 24.044], [5.864, 25.651, 24.003], [3.736, 24.738, 24.018], [6.624, 29.051, 24.068], [4.553, 27.882, 23.968], [5.806, 9.856, 25.885], [3.686, 8.76, 25.885], [7.131, 7.664, 25.885], [6.601, 13.145, 25.885], [4.481, 12.049, 25.885], [7.926, 10.952, 25.885], [5.276, 15.337, 25.885], [8.72, 14.241, 25.885], [6.071, 18.626, 25.885], [3.951, 17.53, 25.885], [7.396, 16.434, 25.885], [6.866, 21.915, 25.885], [4.746, 20.819, 25.885], [8.191, 19.722, 25.885], [5.541, 24.107, 25.885], [3.421, 23.011, 25.885], [6.336, 27.396, 25.885], [4.216, 26.3, 25.885], [7.661, 25.204, 25.885], [5.011, 29.589, 25.885], [8.456, 28.492, 25.885], [7.528, 9.308, 27.666], [5.408, 8.212, 27.666], [3.288, 7.116, 27.666], [8.323, 12.597, 27.666], [6.203, 11.5, 27.666], [4.083, 10.404, 27.666], [6.998, 14.789, 27.666], [4.878, 13.693, 27.666], [7.793, 18.078, 27.666], [5.673, 16.982, 27.666], [3.553, 15.886, 27.666], [8.588, 21.367, 27.666], [6.468, 20.27, 27.666], [4.348, 19.174, 27.666], [7.263, 23.559, 27.666], [5.143, 22.463, 27.666], [8.058, 26.848, 27.666], [5.938, 25.752, 27.666], [3.818, 24.656, 27.666], [6.733, 29.04, 27.666], [4.613, 27.944, 27.666]]}, "run_times": ["search of a film's placings with PET-MAD (244 atoms): 525 s on 16 vCPUs (AMD EPYC).", "r²SCAN+rVV10 relaxation of a slab (244 atoms): 360 s on 60 vCPUs (AMD EPYC).", "r²SCAN+rVV10 relaxation of a slab, 4 runs (84 to 160 atoms): 151 to 2,797 s each on 16 vCPUs (AMD EPYC, Intel Xeon).", "r²SCAN+rVV10 levels of a slab (244 atoms): 263 s on 60 vCPUs (Intel Xeon)."]}